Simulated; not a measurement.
{"formula": "Tl2CuCdF6", "space_group": "I4/mmm", "property": "electric field gradients and quadrupole couplings", "method": {"name": "r²SCAN+U (U = 3 eV on Cu)", "program": "dft", "known_error": "In our tests on 74 crystals, none a known magnet or with a U, 83 quadrupole couplings lay typically 10% from the measured ones, but small ones can be far off, and in four salts with nearly degenerate d orbitals Fe's Mössbauer splittings were mostly 1.6 to 3 times too large."}, "notes": ["The gradients are for atoms at rest. Vzz is the tensor's principal value of largest size. A coupling is the size of eQVzz/h, for the isotope's tabulated quadrupole moment Q (Stone, IAEA, INDC(NDS)-0833, 2021). A site's number counts its element's sites in the structure's order.", "Spin–orbit coupling is left out, which can move the gradients at and beside Tl. In our tests it moved some heavy elements' by next to nothing, and Bi's in Bi₂Se₃ by over half.", "We haven't compared a gradient at Tl with measurement, so the known error doesn't cover it.", "The gradients are those of the magnetic state, whose order, uneven filling of the orbitals or slight distortion can give a site a gradient or an asymmetry that the structure's symmetry forbids. Where it makes a site's atoms differ, the largest is given. An NQR line leaves out the hyperfine field of that order, which would split it.", "The remaining notes are on the crystal's structure and ground state.", "In our tests on five chlorides and bromides, the gap in r²SCAN with a U was up to 1.5 eV too narrow. We have tested no fluoride, whose gap may be several eV too narrow.", "r²SCAN+U can choose the wrong magnetic order, or give one to a crystal that really has none.", "Where Cu is beyond divalent, the gap and the moments can be false: r²SCAN with a U gave both to LaCuO₃, whose films are paramagnetic metals (Wang et al., arXiv:2504.07369, 2025)."], "caution": "The crystal's structure or ground state is in some doubt; see the notes after the results.", "values": {"sites": {"Tl": {"Vzz_1e21_V_per_m2": 2.45, "asymmetry": 0.0}, "Cu": {"Vzz_1e21_V_per_m2": -24.8, "asymmetry": 0.0, "Vzz_axis": "along c", "isotope": "63Cu", "quadrupole_coupling_size_MHz": 132, "highest_NQR_line_MHz": 66.0}, "Cd": {"Vzz_1e21_V_per_m2": -6.38, "asymmetry": 0.0}, "F1": {"Vzz_1e21_V_per_m2": 6.44, "asymmetry": 0.0}, "F2": {"Vzz_1e21_V_per_m2": 10.5, "asymmetry": 0.06}}}, "structure": {"cell": {"a": 5.899, "c": 8.902}, "sites": [["Tl", "4d", 0, 0.5, 0.25], ["Cu", "2a", 0, 0, 0], ["Cd", "2b", 0, 0, 0.5], ["F", "4e", 0, 0, 0.2555], ["F", "8h", 0.2311, 0.2311, 0]], "relaxed_in": "r²SCAN+U (U = 3 eV on Cu)", "starting_structure": "a calculated one from the Alexandria database"}, "ground_state": {"method": "r²SCAN+U", "program": "dft", "energy_above_hull_meV_per_atom": 5, "magnetic_order": "antiferromagnetic"}, "notes_on_the_results": {"notes": ["By Löwdin's projections, Cu's d orbitals hold 9.15 electrons, and dxy + dx²−y² − (dxz + dyz)/2 − dz² is −0.79, with z along the axis of Vzz. These counts move charge from anions to cations, so they compare only between sites with like neighbours, and to about 0.03 electron. A positive imbalance makes Vzz more positive, but uneven p orbitals, which aren't counted, often outweigh it.", "The remaining notes are on the crystal's structure and ground state.", "The electrons with a U may settle in several states, and this is the lowest that a search found in this cell."]}, "run_times": {"this_property": ["r²SCAN+U single point with electric field gradients (20 atoms, 216 k-points, spin-polarised): 42 s on 16 vCPUs (Intel Xeon).", "r²SCAN+U single point (20 atoms, 216 k-points, spin-polarised): 68 s on 16 vCPUs (Intel Xeon).", "Together these used 29 vCPU-minutes."]}}